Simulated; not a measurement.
{"property": "capture of carriers at a defect's level", "host": "monoclinic HfO₂", "formula": "HfO2", "space_group": "P2_1/c", "defect": "C on a site of O next to Sn on a site of Hf", "symbol": "C_O–Sn_Hf", "level": "(-1/-2)", "lies_on": "site 1 of O's 2 kinds (4 Hf at a mean 2.20 Å in the crystal)", "series": ["Capture at the levels of C_O–Sn_Hf in monoclinic HfO₂", "Capture at the (-1/-2) level of C_O in monoclinic HfO₂, alone and with a neighbouring defect", "Capture at the (-1/-2) level of Sn_Hf in monoclinic HfO₂, alone and with a neighbouring defect"], "method": "Every value is calculated by DFT, and not measured, in our plane-wave PAW DFT code. Each is under its method's name: the screened hybrid HSE06; DD-r²SCAN, which is r²SCAN with a share of 1/ε∞ = 0.22 of unscreened exact exchange; the middle-range hybrid HISS; or plain r²SCAN, whose gap is too narrow. The cell has 144 sites, on r²SCAN's lattice, with one mean-value k-point and smooth cutoffs centred on 510 eV (HSE06 and HISS) and 540 eV (DD-r²SCAN and r²SCAN). Each charge's start came from a search of many sites, shapes and spins in r²SCAN and HSE06, on an earlier build. HSE06 relaxed those starts. To find two states that a downhill path joins, one charge's structure is then given the other charge and relaxed. Each method relaxed both states at those spins, and followed each along the line through the minima, with closed shells kept unpolarised. Lower electronic states were searched for at both minima's structures, and not at the other points. The points take a looser SCF tolerance than the default, which moved a test's energy by under 0.2 meV. Where the carrier leaves its orbital on the defect, the difference of the two curves is extended as a straight line. Levels have Kumagai and Oba's correction (Phys. Rev. B 89, 195205), and count from that method's own band edges. The ions beyond the cell are added, as a second vibration that a point charge displaces, to the relaxation energies, Huang–Rhys factors, light, barriers and cross-sections. Cross-sections follow Alkauskas, Yan and Van de Walle (Phys. Rev. B 90, 075202), on each method's anharmonic curves. All take HSE06's electron–phonon coupling with the bands within 26 meV of the edge, uncorrected for the cell's charge, and a point charge's Sommerfeld factor at HSE06's harmonic mean mass. That analysis is by our own code. There is no spin–orbit coupling, dispersion term, vibrational entropy or narrowing of the gap by vibrations.", "lab_check": {"result": "This kind missed most of the marks that were set before it was compared with measurements. Only its levels passed. The figures are HSE06's, mostly for Si, Ge and GaN, and no gate oxide or silicon nitride was checked.", "levels": "Passed in HSE06 and DD-r²SCAN, and missed in the other two. 55 of 57 were found, and missed by 0.13 eV on average (10% of the gap), and by up to 0.67. DD-r²SCAN's missed by 0.13, HISS's by 0.18 and r²SCAN's by 0.28. Differences within a host missed by 0.14 eV, which is 90% of their mean size, though those over 0.2 eV had the right sign in 93% of pairs. The only three in oxides (Ga₂O₃ and ZnO) were all about 0.4 eV too shallow (34 to 71% of their depth). HSE06's gaps of GaN and AlN are 8% too narrow, and the other hybrids' 5 to 16% too wide. Oxides' gaps may be further off.", "relaxation_energies": "Missed. 20 were too large by 0.17 eV on average (53% of the measured mean), as an offset and not a factor, and the other hybrids' were larger still. In GaN about 0.07 eV of that comes from how the measured ones are defined. Changes within a host were good to 28%, and those over 0.1 eV had the right sign in 96% of pairs. Ten phonon energies were 37% too low, largely as they leave out the ions beyond the cell.", "light": "Missed. All 16 energies were too low, by 0.45 eV on average (17%; DD-r²SCAN's missed by 12% and HISS's by 11%) and by up to 1.3 in ZnO, though changes over 0.2 eV within a host all had the right sign. Ten widths in GaN were within 11% on average, but their order was unreliable.", "cross_sections": "Missed badly. 30 of 44 got a value. The 16 that release under three times their relaxation energy were off by a median factor of 10, and by up to 10⁵. The other 14 were off by a median factor of about 6,000, and by up to 10¹⁰ or more, nearly all too low, as were all 7 at attractive centres.", "barriers": "Missed. The cross-sections' own had a value for only 11, which missed by 0.02 eV on average, or as much as their size. Of the 16 classical barriers on the curves, 8 were under 0.1 eV, and the rest were 0.12 to 2.3 eV. So a high barrier or a small cross-section here doesn't show that the real capture is slow."}, "known_error": "A random sample, of 69 levels of 25 defects, was repeated in HSE06 in a cell about twice as large, at one k-point. In gaps over 2 eV the levels moved by 0.3% of the gap on average, the relaxation energies by 1.5% of their mean and the barriers by 5% of theirs. In narrower gaps those were 1.3%, 7% and 27%, the last mostly in a few cases. Cross-sections typically moved under twofold, but at worst by over 10⁵ (in Ge). By the later, fuller set of those repeats, about one in nine distances between the minima, and one in seven Huang–Rhys factors, moved by 10% or more. Searching 26 crossings in all coordinates changed their barriers by about 20% of their mean, and lowered 5 by over 0.1 eV. In a small cell, VASP's HSE06 repeated 172 sums of the two relaxation energies to 0.3% of their mean in the wider gaps, and to 0.5% in the narrower. In one more it ended in another electronic state, and was 55% higher. A barrier that rests on an extended curve is rough. Searching 61 defects again, with three times the random moves, found a lower state at 7 of their 183 stable charges (4%).", "definitions": "Q is the mass-weighted distance along the straight line from the higher charge's minimum (x = 0) to the lower's (x = 1). A charge's relaxation energy is its energy at the other's structure above its own minimum. Its phonon energy is from the cell's curvature along Q about that minimum, and its Huang–Rhys factor counts the phonons in its relaxation. A barrier on the curves is the least classical energy at which the two states meet, with the carrier at its band's edge. Tunnelling or a crossing off the line can make a real activation energy far lower, and a repulsive centre's field adds to it. Marcus's is (released − λ)²/4λ, for the mean relaxation energy λ, where the two are within twofold. A capture is inverted if it releases more than the final charge's relaxation energy. Light's energies are vertical ones, between the level and that band's edge. They're given where they lie in the gap and both charges keep the carrier on the defect, and don't show that it glows. A width is at half height, for a Gaussian. It takes one vibration along the line for all those in the cell, and so is narrower than they would give wherever soft and stiff ones both take part. A cross-section is for direct capture by many phonons alone, into one final structure, and is the coefficient over √(3kT/m), with the density-of-states mass. It leaves out capture through excited or hydrogen-like states, other vibrations, Auger capture and light, so a real one can be far larger. The carrier is taken to be in its band, though many oxides trap holes by themselves. A host's atom between the sites, with an empty site beside it, has sometimes just swung aside by about 1 Å, with its bonds whole. A small v is a vacancy.", "notes_with_values_in_HSE06_unless_they_name_another_method": ["In this host HSE06 traps a hole with no defect, about 0.11 eV from its band's edge. So a defect binds one only by as much as its level is deeper than that.", "Some of these results are doubtful; see the notes after them."], "band_gap_eV": {"HSE06": 5.72, "DD-r²SCAN": 6.58, "HISS": 6.58, "r²SCAN": 4.59}, "level_above_valence_band_eV": {"HSE06": 3.02, "DD-r²SCAN": 3.56, "HISS": 3.71, "r²SCAN": 2.31}, "distance_between_the_minima_u½Å": {"HSE06": 2.43, "DD-r²SCAN": 2.45, "HISS": 2.46, "r²SCAN": 2.38}, "longest_move_of_an_atom_Å": {"HSE06": 0.1, "DD-r²SCAN": 0.1, "HISS": 0.1, "r²SCAN": 0.1}, "part_of_each_relaxation_energy_from_ions_beyond_the_cell_eV": 0.28, "states": [{"charge": -1, "net_spin_μB": 1, "structure_in_HSE06": "One C lies on a 4-fold site of O, with 1 Sn at 2.06 Å, 3 Hf at 2.24 to 2.30 Å and 5 O at 2.68 to 2.84 Å. One Sn lies on a 7-fold site of Hf, with 6 O at 2.04 to 2.61 Å and 1 C at 2.06 Å. Those two atoms are 2.06 Å apart.", "relaxation_energy_eV": {"HSE06": 0.97, "DD-r²SCAN": 1.01, "HISS": 1.04, "r²SCAN": 0.91}, "phonon_energy_meV": {"HSE06": 31, "DD-r²SCAN": 31, "HISS": 32, "r²SCAN": 30}, "Huang_Rhys_factor": {"HSE06": 26.0, "DD-r²SCAN": 26.0, "HISS": 27.0, "r²SCAN": 24.0}}, {"charge": -2, "net_spin_μB": 0, "structure_in_HSE06": "One C lies on a 4-fold site of O, with 1 Sn at 2.04 Å, 3 Hf at 2.16 to 2.18 Å and 4 O at 2.62 to 2.79 Å. One Sn lies on a 7-fold site of Hf, with 1 C at 2.04 Å and 6 O at 2.06 to 2.67 Å. Those two atoms are 2.04 Å apart.", "relaxation_energy_eV": {"HSE06": 0.99, "DD-r²SCAN": 1.02, "HISS": 1.06, "r²SCAN": 0.93}, "phonon_energy_meV": {"HSE06": 32, "DD-r²SCAN": 33, "HISS": 33, "r²SCAN": 32}, "Huang_Rhys_factor": {"HSE06": 25.0, "DD-r²SCAN": 26.0, "HISS": 27.0, "r²SCAN": 24.0}}], "electron_capture": {"reaction": "C_O–Sn_Hf(-1) + e⁻ → C_O–Sn_Hf(-2)", "centre": "repulsive", "energy_released_eV": {"HSE06": 2.7, "DD-r²SCAN": 3.02, "HISS": 2.86, "r²SCAN": 2.27}, "Marcus's_barrier_eV": {"HSE06": 0.76, "DD-r²SCAN": 0.99, "HISS": 0.78, "r²SCAN": 0.49}, "emitted_light_eV": {"HSE06": 1.71, "DD-r²SCAN": 1.99, "HISS": 1.8, "r²SCAN": 1.34}, "its_width_at_0_K_eV": {"HSE06": 0.5, "DD-r²SCAN": 0.51, "HISS": 0.52, "r²SCAN": 0.49}, "absorbed_light_that_frees_the_carrier_eV": {"HSE06": 3.67, "DD-r²SCAN": 4.02, "HISS": 3.9, "r²SCAN": 3.18}, "direct_multiphonon_cross_section_at_300_K_cm²": {"HSE06": 4.3e-24, "DD-r²SCAN": "under 1e-24", "HISS": 1.8e-24, "r²SCAN": 9.4e-22}, "in_HSE06": {"coupling_eV_per_u½Å": 0.017, "coupling_taken_at": "C_O–Sn_Hf(-2)", "Sommerfeld_factor_at_300_K": 0.009, "coefficient_at_300_K_cm³_per_s": 4e-17, "cross_section_cm²": {"150 K": "under 1e-24", "450 K": 1.2e-22}, "its_activation_energy_near_300_K_eV": 0.2}}, "hole_capture": {"reaction": "C_O–Sn_Hf(-2) + h⁺ → C_O–Sn_Hf(-1)", "centre": "attractive", "energy_released_eV": {"HSE06": 3.02, "DD-r²SCAN": 3.56, "HISS": 3.71, "r²SCAN": 2.31}, "barrier_rests_on_an_extended_curve_in": "HSE06, DD-r²SCAN, HISS and r²SCAN", "Marcus's_barrier_eV": {"HSE06": 1.06, "DD-r²SCAN": 1.61, "HISS": 1.69, "r²SCAN": 0.52}, "emitted_light_eV": {"HSE06": 2.05, "DD-r²SCAN": 2.56, "HISS": 2.67, "r²SCAN": 1.4}, "its_width_at_0_K_eV": {"HSE06": 0.5, "DD-r²SCAN": 0.51, "HISS": 0.51, "r²SCAN": 0.48}, "absorbed_light_that_frees_the_carrier_eV": {"HSE06": 4.01, "DD-r²SCAN": 4.59, "HISS": 4.77, "r²SCAN": 3.25}, "doubts_on_the_cross_section": "In HSE06 the capture releases over three times its relaxation energy, where one vibration gives far too little, and other routes usually take over. The coupling along the line is very weak, as it is where symmetry forbids it, so other vibrations, or a band just past the edge, may carry the capture. An attractive centre often captures much faster through its hydrogen-like states.", "direct_multiphonon_cross_section_at_300_K_cm²": {"HSE06": "under 1e-24", "DD-r²SCAN": "under 1e-24", "HISS": "under 1e-24", "r²SCAN": 2.9e-20}, "in_HSE06": {"coupling_eV_per_u½Å": 0.0027, "coupling_taken_at": "C_O–Sn_Hf(-1)", "Sommerfeld_factor_at_300_K": 30.0}}, "agreement_between_methods": {"the_level_lies": {"in the gap's upper half": "HSE06, DD-r²SCAN, HISS and r²SCAN"}, "the_lower_barrier_on_the_curves_is": {"the electron's": "HSE06, DD-r²SCAN, HISS and r²SCAN"}, "the_electron's_capture_is": {"inverted": "HSE06, DD-r²SCAN, HISS and r²SCAN"}, "the_hole's_capture_is": {"inverted": "HSE06, DD-r²SCAN, HISS and r²SCAN"}, "range_of_λ_among_the_hybrids_as_percent_of_its_mean": 7}, "atoms_in_HSE06": {"orbital_that_takes_the_carrier": "By Löwdin's projections at x = 0.5 and one k-point, which can make like atoms differ, it has 57% on C1 (mostly p), 10% on Hf3 (mostly d) and 7% on Hf1 (mostly d), and 1% on the half of the atoms that is furthest from the defect.", "bonds_and_near_distances_that_change_most_Å_from_-1_to_-2": ["Hf3–C1 2.304 → 2.184", "C1–Hf2 2.285 → 2.175", "O11–Hf2 2.096 → 2.181", "Hf1–C1 2.243 → 2.160", "Hf3–O9 2.054 → 2.116", "Hf1–O10 2.081 → 2.140"], "columns": "atom | place at x = 0, in Å from the defect's middle | move to x = 1, in Å | moments at x = 0 and 1, in μB | Bader charges likewise", "nearest_atoms": ["Sn1 | 0.34 0.66 0.71 | -0.02 -0.06 -0.06 | 0.03 0.00 | 2.37 2.31", "O1 | 1.36 2.24 -0.07 | 0.00 -0.03 -0.01 | 0.00 0.00 | -1.36 -1.36", "O2 | 2.10 -0.39 0.97 | -0.01 -0.02 0.00 | 0.00 0.00 | -1.36 -1.36", "O4 | -1.30 1.80 1.60 | -0.01 -0.01 -0.01 | 0.00 0.00 | -1.40 -1.40", "Hf1 | -2.00 -1.85 0.20 | 0.05 0.02 -0.01 | 0.07 0.00 | 2.68 2.63", "Hf2 | 0.67 -2.28 -1.98 | -0.06 0.06 0.06 | 0.03 0.00 | 2.70 2.66", "Hf3 | -1.58 0.29 -2.40 | 0.06 0.00 0.02 | 0.12 0.00 | 2.69 2.64", "O5 | -0.90 -0.90 1.93 | -0.02 0.00 0.04 | 0.02 0.00 | -1.39 -1.39", "O7 | -2.77 -1.23 -1.71 | -0.02 0.01 -0.01 | 0.00 0.00 | -1.36 -1.36", "O8 | 0.01 -0.84 -3.42 | 0.02 -0.01 -0.06 | 0.02 0.00 | -1.41 -1.41", "O9 | -3.30 1.37 -2.70 | -0.01 0.01 0.01 | 0.01 0.00 | -1.36 -1.36", "O10 | -3.73 -2.98 -0.10 | 0.01 -0.02 -0.01 | 0.01 0.00 | -1.36 -1.37", "O11 | 1.85 -3.85 -2.70 | -0.01 0.01 -0.01 | 0.00 0.00 | -1.37 -1.37"]}, "curves_in_HSE06": {"columns": "x | Q in u½Å | the cell's energy in eV above its own minimum, of C_O–Sn_Hf(-1) | of C_O–Sn_Hf(-2). Brackets mark a point that the curve leaves out, as one charge's electrons are changing their state there or before it, and a dash one that wasn't obtained.", "points": ["-1.98 | -4.81 | 2.597 | 5.763", "-1.45 | -3.51 | 1.398 | 3.992", "-0.94 | -2.29 | 0.598 | 2.570", "-0.45 | -1.10 | 0.139 | 1.464", "0.00 | 0.00 | 0.000 | 0.705", "0.25 | 0.61 | 0.043 | 0.401", "0.50 | 1.21 | 0.171 | 0.180", "0.75 | 1.82 | 0.386 | 0.045", "1.00 | 2.43 | 0.687 | 0.000", "1.44 | 3.50 | (1.404) | 0.144", "1.89 | 4.60 | – | 0.607", "2.35 | 5.71 | – | 1.407", "2.82 | 6.85 | – | 2.608"]}, "host_crystal": {"primitive_cell_Å": ["5.1136 0.0000 -0.0068", "0.0000 5.1816 0.0000", "-0.8647 0.0000 5.2237"], "supercell_matrix": [[-1, 2, -1], [1, 2, 1], [2, -1, -1]], "nearest_image_Å": 12.4, "means_over_directions_in_r²SCAN": {"optical_permittivity": 4.55, "static_permittivity": 17.6, "mean_longitudinal_optical_phonon_meV": 83}, "masses_of_one_band_and_valley_in_HSE06": {"electron": {"density_of_states": 1.6, "harmonic_mean": 1.3}, "hole": {"density_of_states": 3.1, "harmonic_mean": 2.7}}}, "notes_on_the_results": {"notes_with_values_in_HSE06_unless_they_name_another_method": ["C_O–Sn_Hf(-1) is never the lowest charge (a negative U), by at least 0.01 eV: +2 and -2 are equal at 3.03 eV from the valence band's edge, though their lowest states and its own aren't all on one kind of site."]}, "run_times": ["HSE06 relaxation and search for lower electronic states in our DFT code, 3 runs (144 atoms): 31 to 44 s each on one H100.", "HSE06 in our DFT code: both charges' relaxations, the points of both curves, and the searches for lower electronic states (144 atoms): 271 s on one H100.", "HSE06 relaxation of the perfect supercell, and band edges in the primitive cell, in our DFT code (144 atoms): 19 s on one H200.", "HSE06 electron–phonon couplings with the band edges in our DFT code (144 atoms): 199 s on one H100.", "DD-r²SCAN in our DFT code: both charges' relaxations, the points of both curves, and the searches for lower electronic states (144 atoms): 376 s on one H100.", "DD-r²SCAN relaxation of the perfect supercell, and band edges in the primitive cell, in our DFT code (144 atoms): 17 s on one H200.", "HISS in our DFT code: both charges' relaxations, the points of both curves, and the searches for lower electronic states (144 atoms): 399 s on one H100.", "HISS relaxation of the perfect supercell, and band edges in the primitive cell, in our DFT code (144 atoms): 49 s on one H200.", "r²SCAN in our DFT code: both charges' relaxations, the points of both curves, and the searches for lower electronic states (144 atoms): 1,674 s on 32 vCPUs (AMD EPYC 9755).", "r²SCAN relaxation of the perfect supercell, and band edges in the primitive cell, in our DFT code (144 atoms): 20 s on 32 vCPUs (AMD EPYC)."]}